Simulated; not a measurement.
{"formula": "YSnBr5", "space_group": "P2_1/m", "property": "Mössbauer parameters", "of": {"nucleus": "119Sn"}, "method": {"name": "r²SCAN+rVV10", "program": "dft", "known_error": "In our tests its isomer shifts missed 27 measured ones by 0.12 mm/s on average, and its splittings were typically a quarter off, and too large for tin(II)."}, "notes": ["The parameters are for atoms at rest. Velocities are for the γ ray of 23.87 keV. The splitting has the sign of eQVzz, for the excited level's tabulated quadrupole moment Q of −132 mb (Stone, IAEA, INDC(NDS)-0833, 2021).", "The isomer shift is against CaSnO₃ or SnO₂, from the density at the nucleus by a straight line that is fitted to the measured shifts of 27 sites. How well it ranks similar crystals hasn't been tested.", "Spin–orbit coupling is left out, which can move the gradients at and beside Sn. In our tests it moved some heavy elements' by next to nothing, and Bi's in Bi₂Se₃ by over half.", "The remaining notes are on the crystal's structure and ground state.", "The gap of a halide in r²SCAN+rVV10 is typically 25 to 35% too narrow, by our tests."], "values": {"sites": {"Sn": {"isomer_shift_mm_per_s": 4.16, "quadrupole_splitting_mm_per_s": 0.26, "Vzz_1e21_V_per_m2": -2.89, "asymmetry": 0.67, "Vzz_axis": "towards a neighbouring Br"}}}, "structure": {"cell": {"a": 7.771, "b": 4.217, "c": 13.329, "beta": 89.47}, "sites": [["Y", "2e", 0.0842, 0.25, 0.1494], ["Sn", "2e", 0.5822, 0.25, 0.6397], ["Br", "2e", 0.132, 0.25, 0.7867], ["Br", "2e", 0.1369, 0.25, 0.3667], ["Br", "2e", 0.4374, 0.25, 0.17], ["Br", "2e", 0.6633, 0.25, 0.4296], ["Br", "2e", 0.8125, 0.25, 0.99]], "relaxed_in": "r²SCAN+rVV10", "starting_structure": "a calculated one from the Alexandria database"}, "ground_state": {"method": "r²SCAN+rVV10", "program": "dft", "energy_above_hull_meV_per_atom": 38, "magnetic_order": "none"}, "notes_on_the_results": {"notes": ["By Löwdin's projections, Sn's valence shell holds 1.97 s and 1.45 p electrons, of which the p orbital along the axis of Vzz holds 0.50 electrons, and the two across it 0.47 each on average. These counts move charge from anions to cations, so they compare only between sites with like neighbours, and to about 0.03 electron. In our tests an imbalance of under 0.2 electron followed the gradient poorly. In a few test crystals an s electron was worth about +3.6 mm/s of shift, and a p electron −0.4."]}, "run_times": {"this_property": ["r²SCAN+rVV10 single point with electric field gradients (14 atoms, 100 k-points): 11 s on 16 vCPUs (Intel Xeon).", "r²SCAN+rVV10 single point (14 atoms, 100 k-points): 20 s on 16 vCPUs (Intel Xeon).", "Together these used 8.3 vCPU-minutes."]}}